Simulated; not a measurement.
{"formula": "C12H8Cl2N2O2Os", "space_group": "Pc", "property": "Bader charges", "method": {"name": "r²SCAN+rVV10, with Bader's analysis of the density", "program": "our DFT code", "known_error": "In our tests on over 100 crystals, our DFT code's and VASP's mean charges of an element differed by 0.01 e in the median, and by about 0.3 e at most, in perchlorates, where our DFT code's match a calculation with all the electrons."}, "notes": ["Sites are numbered by element in the order of the structure's list, and are given only where an element's atoms differ by 0.05 e or more.", "A Bader charge is not an oxidation state: in a salt it's usually smaller, and in an alloy it also counts how the atoms share the space.", "Our own script averages the atoms' charges, and gives any maximum of the density on a bond between two like atoms of a non-metal or metalloid to those atoms.", "The values leave out spin–orbit coupling.", "The remaining notes are on the crystal's structure and ground state.", "In a crystal of molecules, the gap in r²SCAN+rVV10 was typically 35 to 45% narrower than by G₀W₀ in our tests."], "values": {"mean_charges_e": {"N": -1.32, "H": 0.11, "Os": 1.38, "C": 0.33, "O": -1.21, "Cl": -0.58}, "charges_of_unlike_sites_e": {"C1": 0.52, "C2": 0.53, "C3": 0.95, "C4": 0.95, "C5": 0.0, "C6": -0.01, "C7": 0.02, "C8": -0.01, "C9": 0.5, "C10": 0.5, "C11": 0.0, "C12": 0.0}, "mean_basin_volumes_Å3": {"N": 12.0, "H": 6.1, "Os": 13.9, "C": 10.5, "O": 20.0, "Cl": 33.5}}, "structure": {"cell": {"a": 8.1, "b": 6.789, "c": 12.966, "beta": 113.48}, "sites": [["N", "2a", 0, 0.0604, 0], ["N", "2a", 0.0127, 0.3949, 0.8987], ["H", "2a", 0.1355, 0.1698, 0.6045], ["H", "2a", 0.165, 0.3873, 0.3664], ["H", "2a", 0.55, 0.1148, 0.8725], ["H", "2a", 0.5602, 0.3808, 0.8019], ["H", "2a", 0.5596, 0.1941, 0.4717], ["H", "2a", 0.5928, 0.3064, 0.2196], ["H", "2a", 0.8614, 0.3414, 0.5929], ["H", "2a", 0.9057, 0.1878, 0.2492], ["Os", "2a", 0.231, 0.2175, 0.0056], ["C", "2a", 0.0046, 0.109, 0.5543], ["C", "2a", 0.03, 0.4357, 0.351], ["C", "2a", 0.3971, 0.0388, 0.0993], ["C", "2a", 0.4174, 0.3721, 1.0017], ["C", "2a", 0.6788, 0.052, 0.9251], ["C", "2a", 0.6841, 0.1229, 0.4813], ["C", "2a", 0.6931, 0.4334, 0.8156], ["C", "2a", 0.7121, 0.3902, 0.268], ["C", "2a", 0.8389, 0.1421, 0.9361], ["C", "2a", 0.8458, 0.3278, 0.881], ["C", "2a", 0.8496, 0.2045, 0.5476], ["C", "2a", 0.8826, 0.3243, 0.2845], ["O", "2a", 0.4967, 0.076, 0.6566], ["O", "2a", 0.5334, 0.4684, 0.9996], ["Cl", "2a", 0.2025, 0.0428, 0.8379], ["Cl", "2a", 0.2103, 0.4064, 0.1573]], "relaxed_in": "r²SCAN+rVV10", "starting_structure": "a measured one from the Crystallography Open Database"}, "ground_state": {"method": "r²SCAN+rVV10", "program": "our DFT code", "energy_above_hull_meV_per_atom": 218, "magnetic_order": "none"}, "notes_on_the_results": {"notes": ["The basins leave out 2% of the cell, where the density is under 0.001 electrons per bohr³."]}, "run_times": {"this_property": ["Our DFT code, r²SCAN+rVV10 single point with Bader charges (54 atoms, 60 k-points): 38 s on 16 vCPUs (AMD EPYC)."]}}